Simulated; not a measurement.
{"formula": "BaCaMgAl", "space_group": "F-43m", "property": "Bader charges", "method": {"name": "r²SCAN, with Bader's analysis of the density", "program": "our DFT code", "known_error": "In our tests on over 100 crystals, our DFT code's and VASP's mean charges of an element differed by 0.01 e in the median, and by about 0.3 e at most, in perchlorates, where our DFT code's match a calculation with all the electrons."}, "notes": ["A Bader charge is not an oxidation state: in a salt it's usually smaller, and in an alloy it also counts how the atoms share the space.", "Our own script averages the atoms' charges, and gives any maximum of the density on a bond between two like atoms of a non-metal or metalloid to those atoms.", "Electrons between the atoms, as in an electride, count as an atom's unless the density has a maximum there."], "structure": {"cell": {"a": 8.085}, "sites": [["Ba", "4a", 0, 0, 0], ["Ca", "4b", 0.5, 0.5, 0.5], ["Mg", "4c", 0.25, 0.25, 0.25], ["Al", "4d", 0.75, 0.75, 0.75]], "relaxed_in": "r²SCAN", "starting_structure": "a calculated one from the Alexandria database"}, "values": {"mean_charges_e": {"Ba": 0.91, "Ca": 1.28, "Mg": -0.46, "Al": -1.73}, "mean_basin_volumes_Å3": {"Ba": 31.1, "Ca": 18.0, "Mg": 34.5, "Al": 48.5}}, "ground_state": {"method": "r²SCAN", "program": "our DFT code", "energy_above_hull_meV_per_atom": 102, "magnetic_order": "none"}, "run_times": {"this_property": ["Our DFT code, r²SCAN single point with Bader charges (4 atoms, 12×12×12 k-mesh): 13 s on 4 vCPUs (AMD EPYC)."]}}